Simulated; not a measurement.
{"formula": "BaMgPt2Ga2", "space_group": "P-3m1", "property": "orbital make-up of the electronic states", "method": {"name": "r²SCAN, with Löwdin's projections of the states", "program": "our DFT code", "known_error": "In our tests on 61 crystals, our DFT code and VASP agreed within 0.05 eV on a centre and 1 point on a share nine times in ten, but another choice of orbitals often changes a share by 10 to 60% of itself, and typically moves a centre by 0.1 eV, or by 0.3 for an early metal's d and 0.7 for a metal's p."}, "notes": ["Our DFT code projects the states on free atoms' orbitals, made orthogonal by Löwdin's method, and our own script averages over energy, so counts and shares are approximate.", "A shell's centre is the mean energy of the middle 80% of its filled states, over all its element's atoms, and its marks are the means around their 10% and 90% points. Its count includes its share of the bonds, so a formally empty shell has one too.", "Energies are from the Fermi level, and states are counted down to −12 eV, or −17 for Ba 5p, Ga 4s and Ga 4p. A shell may have gaps between its marks, so its centre is a mean and needn't be a level. Weight in a distant band can pull a mark far out, and the centre too.", "Densities of states are of both spins, and are converged to about 5%, except beside narrow peaks and in dips. Those at the Fermi level are averaged over about 0.1 eV, so beside a steep edge they take in its tail.", "The rest of the states lies in shells that aren't named, such as most elements' outer s, or in no orbital, as between the atoms. Most metals' empty p shells aren't projected on, so their neighbours' counts and shares take in part of that weight.", "The empty d shell of Ba is projected on for the shares, and not for the counts.", "The d shell of Ba is wide enough to take in part of the neighbours' states, so its weight at the Fermi level can be too high.", "These states are calculated without spin–orbit coupling, which would split Ba 5p and Pt 5d."], "values": {"filled_shells": {"Ba 5p": {"electrons_per_atom": 6.0, "centre_eV": -13.69, "lower_mark_eV": -13.9, "upper_mark_eV": -13.3}, "Pt 5d": {"electrons_per_atom": 9.2, "centre_eV": -3.37, "lower_mark_eV": -4.9, "upper_mark_eV": -2.2}, "Ga 4s": {"electrons_per_atom": 1.5, "centre_eV": -6.53, "lower_mark_eV": -8.9, "upper_mark_eV": -1.5}, "Ga 4p": {"electrons_per_atom": 2.5, "centre_eV": -3.11, "lower_mark_eV": -6.6, "upper_mark_eV": -0.4}}, "states_at_the_fermi_level_per_eV_per_atom": 0.44, "mean_states_per_eV_per_atom_in_ranges_from_the_fermi_level": {"−1.5 to 0 eV": 0.37, "−0.3 to 0 eV": 0.39, "0 to 0.3 eV": 0.45, "0 to 1.5 eV": 0.45}, "shares_at_the_fermi_level_percent": {"Ga 4p": 47, "Pt 5d": 19, "Ba 5d": 17, "Ga 4s": 4, "the rest": 13}, "states_at_the_fermi_level_per_eV_per_atom_of_its_element": {"Ba 5d": 0.43, "Pt 5d": 0.25, "Ga 4s": 0.057, "Ga 4p": 0.62}}, "structure": {"cell": {"a": 4.415, "c": 7.636}, "sites": [["Ba", "1a", 0, 0, 0], ["Mg", "1b", 0, 0, 0.5], ["Pt", "2d", "1/3", "2/3", 0.3274], ["Ga", "2d", "1/3", "2/3", 0.6775]], "relaxed_in": "r²SCAN", "starting_structure": "a calculated one from the Alexandria database"}, "ground_state": {"method": "r²SCAN", "program": "our DFT code", "energy_above_hull_meV_per_atom": 0, "magnetic_order": "none"}, "notes_on_the_results": {"notes": ["Within 1.5 eV of the Fermi level the density of states, per eV and atom and averaged over about 0.1 eV, is highest (0.49) at +0.05 eV. Within 1.5 eV of the Fermi level it is lowest (0.32) at −1.15 eV."]}, "run_times": {"this_property": ["Our DFT code, r²SCAN single point with density of states, 2 runs (6 atoms, 405 k-points, 2,601-point k-mesh for the density of states): 13 to 15 s each on 16 vCPUs (AMD EPYC).", "Of these, the runs added for the analysis of the shells (methods run: r²SCAN) used 4.0 vCPU-minutes.", "Of these, the runs added for the analysis of the Fermi level (methods run: r²SCAN) used 3.5 vCPU-minutes.", "A calculation may also rest on runs that weren't added for it."]}}